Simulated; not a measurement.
{"formula": "La3Sn5", "space_group": "Cmcm", "property": "vacancy", "of": {"defect": "La vacancy", "site": ["La", "4c", 0, 0.1403, 0.25], "charge": 0}, "method": {"name": "r²SCAN supercell, relaxed in a fixed cell", "program": "dft", "known_error": "In 25 pure metals the vacancy's energy was 0.3 eV from the measured one on average and up to 1.1 eV off; no alloy or metallic compound was checked, and of magnetic compounds only two oxides, whose O vacancies were 0.3 and 0.9 eV too high."}, "notes": ["It is in a supercell of 48 atoms that repeats every 10.5 Å.", "Its cell was run without spin, so no moment was looked for.", "In the compound the chemical potential of La is at most its element's, and wherever it is lower, the vacancy costs less by as much.", "An element's sites are numbered in the order in which the structure lists them.", "The values leave out spin–orbit coupling.", "The remaining notes are on the crystal's structure and ground state.", "A real form can lie above another if it is made at high pressure or temperature. DFT can also misrank two forms, as r²SCAN puts rutile above anatase, and hcp Co above bcc."], "caution": "The crystal's structure or ground state is in some doubt; see the notes after the results.", "values": {"formation_energy_with_its_atom_put_in_its_element_eV": 2.49, "the_same_with_no_atom_moved_eV": 2.84, "element_as": "double hcp La (space group P6_3/mmc)", "change_of_net_moment_muB": null}, "structure": {"cell": {"a": 10.471, "b": 8.401, "c": 10.693}, "sites": [["La", "4c", 0, 0.1403, 0.25], ["La", "8e", 0.2983, 0, 0], ["Sn", "4c", 0, 0.5314, 0.25], ["Sn", "8f", 0, 0.1803, 0.5496], ["Sn", "8g", 0.2073, 0.7851, 0.25]], "relaxed_in": "r²SCAN", "starting_structure": "a calculated one from the Materials Project"}, "ground_state": {"method": "r²SCAN", "program": "dft", "energy_above_hull_meV_per_atom": 7, "magnetic_order": "none"}, "notes_on_the_results": {"notes": ["Of the sites that DFT relaxed, the cheapest is La1.", "Relaxing moves the nearest atoms: 9 Sn by up to 0.34 Å inwards.", "A learned potential (PET-OMat) gave DFT its first guesses, and found no other low minimum by pushing the atoms around this vacancy. From the undistorted crystal, DFT reached the same energy. Also relaxed: La2, 0.28 eV higher (its largest move is Sn's 0.18 Å). That comparison is only on the relaxation's coarser k-points.", "The remaining notes are on the crystal's structure and ground state.", "The crystal lies 7 meV per atom above another structure of this formula, one built by analogy with a form of La₃Ge₅, in space group Fdd2."]}, "run_times": {"this_property": ["The learned potential PET-OMat, relaxations of a supercell with a vacancy (47 atoms, 2 defect positions): 32 s on 16 vCPUs (AMD EPYC).", "r²SCAN relaxation in a fixed cell, 4 runs (3×3×3 k-mesh): from 56 s (48 atoms, 4 steps) to 83 s (47 atoms, 5 steps) on 16 vCPUs (AMD EPYC), summing to 4.8 min.", "r²SCAN single point, 4 runs: from 25 s (16 atoms, 360 k-points) to 2.2 min (47 atoms, 120 k-points) on 16 vCPUs (AMD EPYC), summing to 3.9 min.", "r²SCAN single point (16 atoms, 81 k-points): 42 s on 4 vCPUs (Intel Xeon).", "Together these used 2.5 vCPU-hours.", "Its runs, timed or not, include those on the perfect crystal, but not any shared ones behind its element's energy."]}}